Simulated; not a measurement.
{"formula": "Ca4AuZn3", "space_group": "Pmm2", "property": "relaxed structure and formation energy", "method": {"name": "r²SCAN", "program": "dft", "known_error": "On alloys and other crystals with few anions or none in our tests, it missed measured formation enthalpies by 0.05 eV per atom and volumes by 1.5% on average. Its competing phases and elements may have used any of our builds. Put on one zero, their energies agreed within 0.13 meV per atom in nine of ten, but about one magnetic run in fifty ended in another state."}, "notes": ["A learned potential took the relaxation's first steps, and DFT finished it. No distortion of lower symmetry was looked for, except any that an order of spins or orbitals brings, so the crystal may be unstable against one.", "The values with spin–orbit coupling rest on a further run, with no atom moved. All the others leave it out.", "The hull is built from a list of measured and predicted phases of these elements, in the same method. Most of those were relaxed by a learned potential and then loosely by DFT, which in a few left the potential's cell as it was.", "In our tests the cohesive energies of 22 transition metals missed by 0.4 eV per atom on average, and a compound carries its elements' errors in proportion.", "The states at the Fermi level are averaged over about 0.1 eV.", "A label such as Ca1 counts that element's sites, in the structure's order.", "The formation energy is relative to fcc Ca, fcc Au and hcp Zn.", "Our list of phases has no other structure of this formula, so none was compared."], "values": {"formation_energy_eV_per_atom": -0.409, "energy_above_hull_meV_per_atom": 20, "cohesive_energy_eV_per_atom": 2.43, "band_gap_eV": 0.0, "states_at_fermi_level_per_eV_per_atom": 0.68, "unenhanced_sommerfeld_coefficient_mJ_per_K2_per_mol_of_atoms": 1.6, "density_g_per_cm3": 4.43, "volume_Å3_per_atom": 25.92, "magnetic_order": "none", "formation_energy_with_spin_orbit_eV_per_atom": -0.415, "band_gap_with_spin_orbit_eV": 0.0, "states_at_fermi_level_with_spin_orbit_per_eV_per_atom": 0.67, "dimensions_of_bonding": 3, "is_polar": true, "nearest_neighbours_Å": {"Zn–Zn": 2.59, "Au–Zn": 2.65, "Ca–Zn": 3.13, "Ca–Au": 3.14}, "neighbours": {"Ca1": "6 Zn (2 at 3.16 and 4 at 3.20 Å), 1 Au at 3.16 Å and 4 Ca at 3.83 Å", "Ca2": "7 Zn (2 at 3.13, 4 at 3.19 and 1 at 3.23 Å) and 6 Ca (4 at 3.87 and 2 at 3.94 Å)", "Ca3": "2 Au at 3.14 Å, 5 Zn (4 at 3.17 and 1 at 3.31 Å) and 6 Ca (2 at 3.86 and 4 at 3.87 Å)", "Ca4": "3 Zn (2 at 3.15 and 1 at 3.28 Å), 4 Au at 3.17 Å and 6 Ca (4 at 3.83 and 2 at 3.86 Å)", "Au": "2 Zn at 2.65 Å (112° apart) and 7 Ca (2 at 3.14, 1 at 3.16 and 4 at 3.17 Å)", "Zn1": "2 Au at 2.65 Å (112° apart) and 7 Ca (2 at 3.15, 4 at 3.17 and 1 at 3.23 Å)", "Zn2 and Zn3": "2 Zn at 2.59 Å (116° apart) and 7 Ca at 3.13 to 3.31 Å"}, "lowest_mixture_of_other_formulas": [{"formula": "CaZn2", "space_group": "Imma", "share_of_atoms": 0.562, "formation_energy_eV_per_atom": -0.318, "structure_is_from": "the Materials Project"}, {"formula": "Ca5Au2", "space_group": "C2/c", "share_of_atoms": 0.438, "formation_energy_eV_per_atom": -0.573, "structure_is_from": "the Materials Project"}], "energy_above_that_mixture_meV_per_atom": 20}, "structure": {"cell": {"a": 4.237, "b": 4.393, "c": 11.143}, "sites": [["Ca", "1a", 0, 0, 0], ["Ca", "1b", 0, 0.5, 0.2941], ["Ca", "1c", 0.5, 0, 0.5078], ["Ca", "1d", 0.5, 0.5, 0.7927], ["Au", "1a", 0, 0, 0.7164], ["Zn", "1b", 0, 0.5, 0.5841], ["Zn", "1c", 0.5, 0, 0.2104], ["Zn", "1d", 0.5, 0.5, 0.0871]], "relaxed_in": "r²SCAN", "before_relaxation": {"source": "a calculated one from the Alexandria database", "space_group": "Pmm2", "cell": {"a": 4.133, "b": 4.493, "c": 11.327}, "sites": [["Ca", "1a", 0, 0, 0], ["Ca", "1b", 0, 0.5, 0.2955], ["Ca", "1c", 0.5, 0, 0.5082], ["Ca", "1d", 0.5, 0.5, 0.7933], ["Au", "1a", 0, 0, 0.7185], ["Zn", "1b", 0, 0.5, 0.5816], ["Zn", "1c", 0.5, 0, 0.2142], ["Zn", "1d", 0.5, 0.5, 0.0843]]}}, "notes_on_the_results": {"notes": ["The relaxed crystal is itself among the listed phases, one from Alexandria.", "No lower state came from starting with parallel or opposed spins."]}, "run_times": {"relaxation_and_ground_state": ["The learned potential PET-MAD, first guess at the structure, which DFT may not use (8 atoms): 14 s on 4 vCPUs (AMD EPYC).", "r²SCAN single point, 10 runs (8 atoms): from 12 s (168 k-points, light settings) to 37 s (168 k-points, spin-polarised, light settings) on 4 vCPUs (AMD EPYC), summing to 4.5 min.", "r²SCAN single point, 2 runs (16 atoms, 96 k-points, spin-polarised, light settings): 37 to 42 s each on 16 vCPUs (AMD EPYC).", "r²SCAN relaxation, 2 runs (8 atoms): 16 s (196 k-points, 5 steps) and 23 s (432 k-points, 6 steps) on 16 vCPUs (AMD EPYC).", "r²SCAN single point with band energies (8 atoms, 240 k-points, bands at 207 k-points): 13 s on 16 vCPUs (AMD EPYC).", "r²SCAN single point with density of states (8 atoms, 147 k-points, 1,176-point k-mesh for the density of states): 13 s on 16 vCPUs (AMD EPYC).", "r²SCAN+SOC single point with density of states (8 atoms, 147 k-points, 1,176-point k-mesh for the density of states): 34 s on 16 vCPUs (AMD EPYC).", "Together these used 67 vCPU-minutes."]}}